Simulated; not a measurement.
{"formula": "Fe3Co4", "space_group": "R3m", "property": "magnetic ground state among collinear orders", "method": {"name": "r²SCAN", "program": "dft", "known_error": "On metals of V to Ni other than oxides and halides in our tests, it told rightly whether a magnet has a net moment or is an antiferromagnet in 82 of 96, made strong magnets' net moments 14% too large on average, and gave moments to 13 of 22 that have no magnetic order. Its competing phases and elements may have used any of our builds. Put on one zero, their energies agreed within 0.13 meV per atom in nine of ten, but about one magnetic run in fifty ended in another state."}, "notes": ["The moments are spins alone, and a site's is that within a sphere whose radius is about 0.4 of its atom's shortest bond.", "A label such as Fe1 counts that element's sites, in the structure's order.", "Moments that are too large can reverse the polarisation's sign, as they do in iron.", "r²SCAN puts the magnetic metals Cr, Fe and Co too low in energy beside many of their compounds, so one that has been made can seem unstable, most of all where that element is among its competing phases.", "In our tests r²SCAN made most magnetic metals' net moments too large, a few by over half. A weak moment can be several times too large, and even a large one may not be real."], "caution": "Some of these results are doubtful; see the notes after them.", "structure": {"cell": {"a": 3.998, "c": 17.175}, "sites": [["Fe", "3a", 0, 0, 0], ["Fe", "3a", 0, 0, 0.1455], ["Fe", "3a", 0, 0, 0.4288], ["Co", "3a", 0, 0, 0.2866], ["Co", "3a", 0, 0, 0.5712], ["Co", "3a", 0, 0, 0.7144], ["Co", "3a", 0, 0, 0.8584]], "relaxed_in": "r²SCAN", "starting_structure": "a calculated one from the Alexandria database"}, "values": {"magnetic_order": "ferromagnetic", "kind_of_order_is_decided_in_this_method": true, "net_moment_μB_per_formula_unit": 15.98, "magnetisation_T": 2.35, "site_moments_μB": {"Fe1": 2.97, "Fe2": 2.83, "Fe3": 2.93, "Co1": 1.98, "Co2": 2.08, "Co3": 1.99, "Co4": 2.05}, "spin_polarisation_at_fermi_level_percent": -65, "list_of_orders": [{"order": "parallel spins", "energy_meV_per_magnetic_atom": 0}, {"order": "spins opposed in all of the Co1–Fe2 pairs at 2.42 Å, all of the Co4–Fe1 pairs at 2.43 Å, none of the Co2–Co4 pairs at 2.44 Å, none of the Co1–Fe3 pairs at 2.44 Å and none of the Co2–Fe3 pairs at 2.45 Å", "energy_meV_per_magnetic_atom": 151}, {"order": "spins opposed in none of the Co1–Fe2 pairs at 2.42 Å, none of the Co4–Fe1 pairs at 2.43 Å, all of the Co2–Co4 pairs at 2.44 Å, none of the Co1–Fe3 pairs at 2.44 Å and all of the Co2–Fe3 pairs at 2.45 Å", "energy_meV_per_magnetic_atom": 170}]}, "ground_state": {"method": "r²SCAN", "program": "dft", "energy_above_hull_meV_per_atom": 74}, "notes_on_the_results": {"notes": ["By their coarse meshes of k-points, the list's energies can be several meV off.", "The polarisation is averaged over about 0.1 eV, and is negative since it favours the minority spin.", "The crystal lies 74 meV per atom above another structure of this formula, one from Alexandria in space group I4/mmm.", "This is the lowest state found from 49 collinear starts. The list's distances and energies, per Fe or Co atom, are from rougher runs with fewer k-points, on the structure relaxed from parallel spins. With the two compared states relaxed and with the full k-points, the best other state lies 137 meV per Fe or Co atom higher. The list leaves out further states, from +172 up."]}}